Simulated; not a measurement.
{"formula": "ZnTaO3F", "space_group": "P-1", "property": "lattice thermal conductivity", "of": {"temperature_K": 600}, "method": {"name": "the phonons' Boltzmann equation with three-phonon, four-phonon and isotope scattering, and wave-like tunnelling between branches, on forces from r²SCAN", "program": "The DFT code, phono3py 4.13 and FourPhonon 1.3, with our own scripts for the force constants", "known_error": "In our tests near 300 K, some in PBEsol, crystals that were too anharmonic for this method or had imaginary modes came out at 0.3 to 4 times the measured value."}, "notes": ["The crystal is taken as perfectly ordered, and any mixing of its elements on one kind of site, as in a solid solution, would usually lower the conductivity, and greatly if their masses differ widely.", "Wavevectors q are in the reciprocal axes of the conventional cell.", "The values leave out spin–orbit coupling.", "The remaining notes are on the crystal's structure and ground state.", "In a wide-gap oxide of Ti, V, Nb, Ta, Mo or W, the gap in r²SCAN is typically 0 to 15% below the measured edge of absorption, by our tests."], "caution": "Some of these results are doubtful; see the notes after them.", "values": {"conductivity_W_per_m_K": null}, "structure": {"cell": {"a": 3.788, "b": 6.655, "c": 6.503, "alpha": 69.05, "beta": 88.51, "gamma": 87.3}, "sites": [["Zn", "2i", 0.1253, 0.3488, 0.2076], ["Ta", "2i", 0.2494, 0.1603, 0.7856], ["O", "2i", 0.212, 0.384, 0.9021], ["O", "2i", 0.2431, 0.3097, 0.4955], ["O", "2i", 0.2504, 0.9191, 0.1417], ["F", "2i", 0.2679, 0.8665, 0.739]], "relaxed_in": "r²SCAN", "starting_structure": "a calculated one from the Open Quantum Materials Database"}, "ground_state": {"method": "r²SCAN", "program": "dft", "energy_above_hull_meV_per_atom": 33, "magnetic_order": "none"}, "notes_on_the_results": {"notes": ["The conductivity isn't settled, since at 600 K the calculated widths of its phonons are on average 9.3% of their frequencies, and we trust this perturbation theory only up to 8%. The fitted force constants give no imaginary phonon.", "The solution itself came to 1.70 W/(m K), as a mean over directions. That and the figures below may be far off, and count as no values. In our tests, crystals that were too anharmonic mostly came out at 0.4 to 0.9 times their measured conductivities, but CuI at 4 times. The force constants were fitted to the forces in 142 randomly displaced supercells, with Born charges found by perturbation theory with r²SCAN.", "By direction, the solution came to 1.96 W/(m K) along a, 1.27 along b and 1.93 along c, and its principal values are 1.12, 1.86 and 2.11. The lowest lies 18° from the normal to a and c.", "The heat capacity is 3.01 MJ/(m³ K). In displacements as large as classical thermal motion's, the cubic forces are 21% of the harmonic ones. The strongest bonds set that figure, which says little of a loosely held atom. Over all the modes, most of which carry little heat, the phonons' widths are on average 9.3% of their frequencies. Four-phonon collisions make 31% of the scattering of those that carry the heat.", "Half of the heat is carried by phonons below 64 cm⁻¹, and nine tenths below 631, in a spectrum that reaches 1013 and whose widest gap runs from 821 to 933. Half is carried by free paths of over 2.4 nm, in modes that hold 2.1% of the heat capacity. Half is carried by phonons that are faster than 2.4 km/s, and half by those that live longer than 1.1 ps. These medians follow whichever modes still carry the heat, so more scattering can raise them.", "By frequency, in steps of 100 cm⁻¹ from zero, the shares of the heat are 60, 15, 5, 5, 2, 1, 3 and 6%, with 3% above 800. By branch, counted from the lowest at each wavevector, the first 6 carry 17, 25, 15, 3, 2 and 2%, and the other 30 together 37%.", "These are the 8 modes with the largest shares of the heat on this mesh of 637 wavevectors, each with its number of equivalent wavevectors, its frequency, speed and lifetime, and their joint share: branch 2 at q = (1/13, 0, 0), ×2, 17 cm⁻¹, 3.2 km/s, 38 ps, 5.2%; branch 2 at q = (0, 0, 1/7), ×2, 19 cm⁻¹, 2.4 km/s, 22 ps, 1.9%; branch 3 at q = (0, 1/7, 1/7), ×2, 46 cm⁻¹, 5.1 km/s, 4.5 ps, 1.7%; branch 1 at q = (1/13, 1/7, 0), ×2, 19 cm⁻¹, 2.7 km/s, 18 ps, 1.6%; branch 2 at q = (1/13, −1/7, 0), ×2, 30 cm⁻¹, 2.8 km/s, 16 ps, 1.4%; branch 2 at q = (2/13, 0, 0), ×2, 34 cm⁻¹, 3.1 km/s, 14 ps, 1.3%; branch 1 at q = (0, 0, 1/7), ×2, 13 cm⁻¹, 1.9 km/s, 25 ps, 1.3%; branch 3 at q = (0, 0, 1/7), ×2, 46 cm⁻¹, 5.3 km/s, 2.8 ps, 1.2%. The modes nearest Γ also stand for the longer waves that the mesh misses, so their shares, and those of the lowest frequencies, depend on the mesh. The four-phonon rates are sampled at random, so the lifetime and share of a mode that is scattered mostly that way can be far off.", "It would be 37% higher without four-phonon scattering, the same with one isotope of each element, and the same by relaxation times, which treat every collision as resisting the flow. Tunnelling between modes gives 36% of it, or 0.61 W/(m K), which is left out of the shares of the heat above. Our own correction for the longest sound waves, which phono3py's mesh samples poorly, gives 7% of the conductivity. In grains of 100 nm, whose walls scatter every phonon, it is 1.58 W/(m K), or 93% as much. That includes 0.61 W/(m K) of tunnelling, which was calculated again with the walls' scattering added to the modes' widths. Of the heat in those grains, tunnelling aside, half is carried below 81 cm⁻¹ and nine tenths below 687, and the lowest three branches carry 52%. With tunnelling, the conductivity within such a grain is 1.80 W/(m K) along a, 1.21 along b and 1.79 along c. Tunnelling isn't calculated again for the mean values without four-phonon scattering and with one isotope of each element, but is held at 0.61 W/(m K).", "By the fitted force constants, the lowest optical mode at Γ is 67 cm⁻¹, with 80% of its kinetic energy on Zn; and the lowest mode of the waves that double the cell, at q = (1/2, 1/2, 1/2), is 7 cm⁻¹, with 54% of its kinetic energy on Zn, 18% on O, 15% on Ta and 13% on F. Under 40 cm⁻¹ the fit can be off by tens of cm⁻¹, and can hide a weak instability. A mode can be low because its atoms are heavy, so these shares needn't show which atom is held most loosely.", "At 600 K its phonons are strongly damped. Heat then also shifts their frequencies, which is left out, and can change the value by a third or more.", "A separate calculation of its harmonic spectrum, by frozen waves, found no imaginary mode at its own wavevectors."]}, "run_times": {"this_property": ["Drawing of randomly displaced supercells: 2 s on 4 vCPUs (AMD EPYC).", "r²SCAN single point, 112 runs: from 11 s (48 atoms, 4 k-points) to 22 s (48 atoms, 2×2×2 k-mesh) on 4 vCPUs (AMD EPYC), summing to 31 min.", "r²SCAN single point, 34 runs: from 7 s (36 atoms, 18 k-points) to 14 s (60 atoms, 9 k-points) on 16 vCPUs (AMD EPYC), summing to 5.7 min.", "r²SCAN DFPT permittivity and Born charges with their ground state (12 atoms, 54 k-points, further k-points of its own for the field's response): 11 s on 16 vCPUs (AMD EPYC).", "phono3py and FourPhonon, phonon Boltzmann transport with three-phonon scattering and randomly sampled four-phonon processes, after a fit of force constants to given forces (12 atoms, 637 three-phonon q-points): 7.3 min on 16 vCPUs (AMD EPYC).", "Together these used 5.6 vCPU-hours."]}}